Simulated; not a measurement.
{"formula": "C12H6Br4", "space_group": "C2/c", "property": "band gap", "method": {"name": "HSE06, without phonons or spin–orbit coupling, but for the values that name the coupling", "program": "dft", "known_error": ""}, "notes": ["Coordinates of k are in the reciprocal axes of the conventional cell."], "values": {"band_gap_eV": 3.98, "gap_type": "direct", "valence_top_at": "zone-boundary point k = (0.5, 0.5, 0)", "conduction_bottom_at": "zone-boundary point k = (0.5, 0.5, 0)", "least_direct_gap_eV": 3.98, "band_gap_with_spin_orbit_eV": 3.98}, "structure": {"cell": {"a": 16.639, "b": 7.196, "c": 11.096, "beta": 110.9}, "sites": [["C", "8f", 0.0073, 0.2175, 0.3195], ["C", "8f", 0.0339, 0.2274, 0.584], ["C", "8f", 0.0449, 0.2753, 0.008], ["C", "8f", 0.059, 0.2722, 0.1387], ["C", "8f", 0.0871, 0.1666, 0.4101], ["C", "8f", 0.0987, 0.1738, 0.5399], ["H", "8f", 0.0451, 0.232, 0.6861], ["H", "8f", 0.1206, 0.3138, 0.2081], ["H", "8f", 0.1389, 0.1209, 0.3796], ["Br", "8f", 0.1366, 0.3448, 0.9538], ["Br", "8f", 0.2065, 0.1065, 0.6649]], "relaxed_in": "r²SCAN+rVV10", "starting_structure": "a measured one from the Crystallography Open Database"}, "ground_state": {"method": "r²SCAN+rVV10", "program": "dft", "energy_above_hull_meV_per_atom": 190, "band_gap_eV": 3.28, "magnetic_order": "none"}, "notes_on_the_results": {"notes": ["The conduction bands are as low at a point near k = (0, 0.54, 0), to within 0.01 eV.", "Spin–orbit coupling doesn't change the gap in r²SCAN on this structure, and so is taken not to change HSE06's."]}, "run_times": {"this_property": ["HSE06 single point with band energies (44 atoms, 12 k-points, bands at 5 k-points): 48 s on 16 vCPUs (Intel Xeon).", "r²SCAN single point, 2 runs (44 atoms): 4 s (20 k-points) and 26 s (72 k-points) on 16 vCPUs.", "r²SCAN single point with band energies, 2 runs (44 atoms, 20 k-points): 7 s (bands at 37 k-points) and 25 s (bands at 54 k-points) on 16 vCPUs.", "r²SCAN+SOC single point with band energies (44 atoms, 20 k-points, with a search for the band edges over many further k-points): 50 s on 16 vCPUs (Intel Xeon).", "Together these used 43 vCPU-minutes.", "Of these, the runs added for a study of the band edges with spin–orbit coupling (methods run: r²SCAN, r²SCAN+SOC) used 30 vCPU-minutes.", "A calculation may also rest on runs that weren't added for it."]}}